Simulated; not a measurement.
{"formula": "Sc3Ni2CuAl3", "space_group": "P-62m", "property": "orbital make-up of the electronic states", "method": {"name": "r²SCAN, with Löwdin's projections of the states", "program": "our DFT code", "known_error": "In our tests on 61 crystals, our DFT code and VASP agreed within 0.05 eV on a centre and 1 point on a share nine times in ten, but another choice of orbitals often changes a share by 10 to 60% of itself, and typically moves a centre by 0.1 eV, or by 0.3 for an early metal's d and 0.7 for a metal's p."}, "notes": ["Our DFT code projects the states on free atoms' orbitals, made orthogonal by Löwdin's method, and our own script averages over energy, so counts and shares are approximate.", "A shell's centre is the mean energy of the middle 80% of its filled states, over all its element's atoms, and its marks are the means around their 10% and 90% points. Its count includes its share of the bonds, so a formally empty shell has one too.", "Energies are from the Fermi level, and states are counted down to −12 eV, or −17 for Sc 3d and Al 3p. A shell may have gaps between its marks, so its centre is a mean and needn't be a level. Weight in a distant band can pull a mark far out, and the centre too.", "Densities of states are of both spins, and are converged to about 5%, except beside narrow peaks and in dips. Those at the Fermi level are averaged over about 0.1 eV, so beside a steep edge they take in its tail.", "The rest of the states lies in shells that aren't named, such as most elements' outer s, or in no orbital, as between the atoms. Most metals' empty p shells aren't projected on, so their neighbours' counts and shares take in part of that weight.", "The d shell of Sc is wide enough to take in part of the neighbours' states, so its weight in the filled states and at the Fermi level can be too high."], "values": {"filled_shells": {"Sc 3d": {"electrons_per_atom": 1.9, "centre_eV": -1.88, "lower_mark_eV": -4.5, "upper_mark_eV": -0.2}, "Ni 3d": {"electrons_per_atom": 8.9, "centre_eV": -1.95, "lower_mark_eV": -2.7, "upper_mark_eV": -1.1}, "Cu 3d": {"electrons_per_atom": 9.7, "centre_eV": -3.9, "lower_mark_eV": -4.7, "upper_mark_eV": -2.9}, "Al 3p": {"electrons_per_atom": 2.6, "centre_eV": -2.7, "lower_mark_eV": -6.0, "upper_mark_eV": -0.4}}, "states_at_the_fermi_level_per_eV_per_atom": 0.58, "mean_states_per_eV_per_atom_in_ranges_from_the_fermi_level": {"−1.5 to 0 eV": 0.68, "−0.3 to 0 eV": 0.7, "0 to 0.3 eV": 0.45, "0 to 1.5 eV": 0.48}, "shares_at_the_fermi_level_percent": {"Sc 3d": 42, "Al 3p": 27, "Ni 3d": 14, "Cu 3d": 1, "the rest": 15}, "states_at_the_fermi_level_per_eV_per_atom_of_its_element": {"Sc 3d": 0.73, "Ni 3d": 0.36, "Cu 3d": 0.069, "Al 3p": 0.47}}, "structure": {"cell": {"a": 6.987, "c": 3.393}, "sites": [["Sc", "3f", 0.4111, 0, 0], ["Ni", "2d", "1/3", "2/3", 0.5], ["Cu", "1a", 0, 0, 0], ["Al", "3g", 0.7421, 0, 0.5]], "relaxed_in": "r²SCAN", "starting_structure": "a calculated one from the Open Quantum Materials Database"}, "ground_state": {"method": "r²SCAN", "program": "our DFT code", "energy_above_hull_meV_per_atom": 20, "magnetic_order": "none"}, "notes_on_the_results": {"notes": ["Within 1.5 eV of the Fermi level the density of states, per eV and atom and averaged over about 0.1 eV, is highest (0.86) at −1.05 eV. Within 1.5 eV of the Fermi level it is lowest (0.29) at +0.60 eV."]}, "run_times": {"this_property": ["Our DFT code, r²SCAN single point with density of states (9 atoms, 396 k-points, 2,299-point k-mesh for the density of states): 64 s on 4 vCPUs (AMD EPYC)."]}}